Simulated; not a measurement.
{"material": "ZrO2, as a (001) film at +3% biaxial strain", "series": ["Fluorite oxides, in a cell of 32 formula units, as a (001) film at +3% strain: the host changes", "ZrO2, in a cell of 32 formula units, as a (001) film: the strain changes", "ZrO2, in a cell of 32 formula units, as a film at +3% strain: the film's plane changes"], "method": "Plane-wave PAW DFT in our DFT code, with static nuclei, in a neutral periodic cell of 32 formula units, Zr32O64. Structures were searched with the learned potential PET-MAD, which also proposed the steps, and relaxed on r²SCAN+rVV10's forces at the k-point (¼, ¼, ¼). Values in r²SCAN, PBEsol and LDA are each relaxed again in that functional, on its own lattice, and HSE06's are single points on the r²SCAN+rVV10 structures. Energies, gaps and charges are taken on four k-points that include Γ, after a search for lower electronic states, which also tries spin in the main method, and in the others if the gap is narrow. A gap is between the last filled and the first empty level there, a defect's included. The smooth cutoff is centred at 570 eV, or 510 eV in HSE06. The film is a bulk cell with no surfaces, whose plane is held at this strain from the same composition's stress-free polar phase (positive is tensile). It can stretch and shear out of that plane. The polar phase's long axis is a, its polar and spacer layers alternate along b, and its polar axis is c. Space groups are those of the pure oxides. Each phase was tested for a plateau by relaxing its atoms further, towards 0.001 eV/Å, and then its cell if they moved, and any fall of over 0.5 meV per formula unit was kept. The RPA (with screening to 400 eV) and G₀W₀ are single points on r²SCAN's orbitals, with the r²SCAN+rVV10 structures folded back to their small cells (4×4×4 k-points for 12 atoms). Coordinations are Hoppe's effective ones, with their weighted bond lengths. Each rival phase is clamped to the same plane, in the lowest of the orientations that fit it best. The polar phase has the film's named orientation, and is listed again in its own lowest one, which is the fair match for its rivals. Lattices are in the first one's axes. The other methods keep the main one's orientations, which needn't be their lowest, as the functionals differ in how far they favour a denser one. A phase that wasn't found may last in an orientation that fits less well. Two cells' levels are lined up by the mean electrostatic potential at their O atoms. There is no vibrational, surface or interface energy.", "known_errors": ["The checks against measurements give mean differences, for r²SCAN+rVV10 unless another method is named. Our marks were set beforehand. A value's is in brackets, and changes between compositions or stresses have to be within 50% of their size, with 80% going the right way.", "The polar phase's lattice constants, against measured ones of HfO2 with Ce, Y or Zr and of ZrO2: 0.6% off on 16 values (mark 1%). This met our marks.", "The HSE06 gap, against a film of Hf0.5Zr0.5O2: 6% too high on 1 value (mark 10%). This met our marks.", "The tetragonal phase's energy over the monoclinic's at 0 K, against the heats of that change in hot HfO2 and ZrO2: 28% too high on 2 values (mark 30%); the change is 98% off. This missed our marks.", "Whether the dopants with which one lab found a high remanent polarisation (Y, La, Sr, Ba, Nd, Sm and Er) favour polar over monoclinic HfO2, at 6.25%, more than those with a low one (Al, Ga, In, Mg, Co and Ni): 42 of 42 pairs go the right way. This met our marks. The order within either group wasn't tested.", "Which way HfO2's phases move with more Y, Sr, Ba, Mg or Ce, against experiment: 5 of 6 go the right way. This met our marks. The wrong one is Mg's.", "Other dopants weren't checked, nor the effects of vacancies or strain.", "VASP's r²SCAN+rVV10 differs by 6% on 23 energies (of 36 meV per formula unit on average).", "In undoped crystals, on 33 energies (of 47 meV per formula unit on average), the differences from the RPA are 6% for r²SCAN+rVV10, 33% for r²SCAN, 13% for PBEsol, 35% for LDA and 50% for HSE06.", "A doped cell's stress-free phases are searched twice, the second time harder. So a lower form may remain.", "Another quasi-random arrangement of the dopants changed 84 energies between phases by 24% on average, and 28 meV per formula unit at most."], "energy_over_the_polar_phase_meV_per_formula_unit": {"monoclinic (P2₁/c)": {"r²SCAN+rVV10": -97.6, "r²SCAN": -111.3, "PBEsol": -115.5, "LDA": -107.1, "HSE06": -129.1, "RPA@r²SCAN": -114.3, "methods_agree_on_the_sign": "yes"}, "antipolar orthorhombic (Pbca)": {"r²SCAN+rVV10": -22.1, "r²SCAN": -12.2, "PBEsol": -20.0, "LDA": -26.8, "HSE06": -7.1, "methods_agree_on_the_sign": "yes"}, "best-oriented polar": {"r²SCAN+rVV10": -19.7, "r²SCAN": -19.7, "PBEsol": -18.0, "LDA": -17.7, "HSE06": -21.3, "RPA@r²SCAN": -25.2, "methods_agree_on_the_sign": "yes"}}, "lowest_of_these": {"r²SCAN+rVV10": "monoclinic", "r²SCAN": "monoclinic", "PBEsol": "monoclinic", "LDA": "monoclinic", "HSE06": "monoclinic"}, "changes": {"from": "ZrO2, as a (001) film at 0% biaxial strain", "the monoclinic (P2₁/c) phase's energy over that of the polar phase in the film's named orientation, in meV per formula unit": {"r²SCAN+rVV10": -67.3, "r²SCAN": -67.6, "PBEsol": -68.0, "LDA": -71.5, "HSE06": -76.4, "RPA@r²SCAN": -80.2, "methods_agree_on_the_sign": "yes"}, "the antipolar orthorhombic (Pbca) phase's energy over that of the polar phase in the film's named orientation, in meV per formula unit": {"r²SCAN+rVV10": -8.9, "r²SCAN": -3.3, "PBEsol": -9.4, "LDA": -13.8, "HSE06": -0.7, "methods_agree_on_the_sign": "too close to tell"}, "the best-oriented polar phase's energy over that of the polar phase in the film's named orientation, in meV per formula unit": {"r²SCAN+rVV10": -19.7, "r²SCAN": -19.7, "PBEsol": -18.0, "LDA": -17.7, "HSE06": -21.3, "RPA@r²SCAN": -25.2, "methods_agree_on_the_sign": "yes"}, "the polar phase's gap, in eV": {"r²SCAN+rVV10": 0.04, "r²SCAN": 0.1, "PBEsol": 0.04, "LDA": -0.03, "HSE06": 0.04, "G₀W₀@r²SCAN": 0.0, "methods_agree_on_the_sign": "too close to tell"}, "the polar phase's last filled and first empty levels, in eV": {"HSE06": [-0.05, 0.0]}}, "phases": {"polar orthorhombic (Pca2₁)": {"search": "PET-MAD relaxed 1 start, of which 1 kept this phase, and r²SCAN+rVV10 refined 1.", "r²SCAN+rVV10": {"a_b_c_A": [5.429, 5.213, 5.002], "volume_per_cation_site_A3": 35.39, "by_element": {"Zr": {"coordination": 6.4, "bond_A": 2.158, "bader_charge_e": 2.69}, "O": {"coordination": 3.3, "bond_A": 2.159, "bader_charge_e": -1.35}}, "mean_anion_shifts_from_fluorite_A": {"tetragonal_along_a": 0.401, "polar_along_c": 0.243, "antipolar_along_c": 0.253}, "mean_stress_in_the_plane_GPa": 11.0}, "r²SCAN": {"a_b_c_A": [5.445, 5.224, 5.022]}, "PBEsol": {"a_b_c_A": [5.415, 5.202, 4.985]}, "LDA": {"a_b_c_A": [5.37, 5.167, 4.936]}, "gap_eV": {"r²SCAN+rVV10": 4.44, "r²SCAN": 4.5, "PBEsol": 3.91, "LDA": 3.87, "HSE06": 5.56, "G₀W₀@r²SCAN": 5.76}}, "monoclinic (P2₁/c)": {"search": "PET-MAD relaxed 2 starts, of which 2 kept this phase, and r²SCAN+rVV10 refined 1.", "r²SCAN+rVV10": {"a_b_c_A": [5.429, 5.213, 5.113], "angles_deg": [90.0, 99.5, 90.0], "volume_per_cation_site_A3": 35.68, "by_element": {"Zr": {"coordination": 6.6, "bond_A": 2.146, "bader_charge_e": 2.68}, "O": {"coordination": 3.4, "bond_A": 2.149, "bader_charge_e": -1.34}}, "mean_stress_in_the_plane_GPa": 3.8}, "r²SCAN": {"a_b_c_A": [5.445, 5.224, 5.127], "angles_deg": [90.0, 99.6, 90.0]}, "PBEsol": {"a_b_c_A": [5.415, 5.202, 5.105], "angles_deg": [90.0, 99.9, 90.0]}, "LDA": {"a_b_c_A": [5.37, 5.167, 5.067], "angles_deg": [90.0, 99.9, 90.0]}, "gap_eV": {"r²SCAN+rVV10": 4.17, "r²SCAN": 4.22, "PBEsol": 3.63, "LDA": 3.61, "HSE06": 5.25}, "last_filled_and_first_empty_levels'_shifts_from_the_polar_phase_eV": {"HSE06": [0.02, -0.3]}}, "antipolar orthorhombic (Pbca)": {"search": "PET-MAD relaxed 1 start, of which 1 kept this phase, and r²SCAN+rVV10 refined 1.", "r²SCAN+rVV10": {"a_b_c_A": [5.429, 5.213, 4.907], "volume_per_cation_site_A3": 34.71, "by_element": {"Zr": {"coordination": 6.8, "bond_A": 2.17, "bader_charge_e": 2.69}, "O": {"coordination": 3.4, "bond_A": 2.167, "bader_charge_e": -1.34}}, "mean_stress_in_the_plane_GPa": 10.9}, "r²SCAN": {"a_b_c_A": [5.445, 5.224, 4.921]}, "PBEsol": {"a_b_c_A": [5.415, 5.202, 4.894]}, "LDA": {"a_b_c_A": [5.37, 5.167, 4.856]}, "gap_eV": {"r²SCAN+rVV10": 4.15, "r²SCAN": 4.15, "PBEsol": 3.6, "LDA": 3.6, "HSE06": 5.25}, "last_filled_and_first_empty_levels'_shifts_from_the_polar_phase_eV": {"HSE06": [-0.11, -0.42]}}, "tetragonal (P4₂/nmc)": {"search": "PET-MAD relaxed 1 start, of which 0 kept this phase, and r²SCAN+rVV10 refined 1.", "not_found": "In r²SCAN+rVV10 it distorted past our own limits for counting it as that phase. It ended 0.33 Å rms from the pure tetragonal phase, with 0 atoms over 0.7 Å from its sites, and 41% of the way to the polar phase. That end lies at +6.0 meV per formula unit from the polar phase."}, "best-oriented polar": {"search": "PET-MAD relaxed 2 starts, of which 2 kept this phase, and r²SCAN+rVV10 refined 2.", "r²SCAN+rVV10": {"a_b_c_A": [5.429, 5.213, 4.97], "volume_per_cation_site_A3": 35.16, "by_element": {"Zr": {"coordination": 6.5, "bond_A": 2.155, "bader_charge_e": 2.69}, "O": {"coordination": 3.3, "bond_A": 2.156, "bader_charge_e": -1.35}}, "mean_stress_in_the_plane_GPa": 9.0}, "r²SCAN": {"a_b_c_A": [5.445, 5.224, 4.987]}, "PBEsol": {"a_b_c_A": [5.415, 5.202, 4.955]}, "LDA": {"a_b_c_A": [5.37, 5.167, 4.91]}, "gap_eV": {"r²SCAN+rVV10": 4.28, "r²SCAN": 4.34, "PBEsol": 3.74, "LDA": 3.7, "HSE06": 5.39}, "last_filled_and_first_empty_levels'_shifts_from_the_polar_phase_eV": {"HSE06": [-0.02, -0.19]}}, "non-polar orthorhombic (Pbcn)": {"not_found": "It wasn't found without stress, so it wasn't tried as a film."}}, "r²SCAN+rVV10_structure_of_the_polar_phase": {"cell_A": [[10.858, 0.0, 0.0], [0.0, 10.425, 0.0], [-0.005, -0.003, 10.003]], "fractional_positions": {"Zr": "0.0147 0.0066 0.0000; 0.0147 0.0066 0.5000; 0.9853 0.2435 0.2500; 0.9853 0.2435 0.7500; 0.0147 0.5066 0.0000; 0.0147 0.5066 0.5000; 0.9853 0.7435 0.2500; 0.9853 0.7435 0.7500; 0.2353 0.0065 0.2500; 0.2352 0.0065 0.7500; 0.2647 0.2434 0.0000; 0.2647 0.2434 0.5000; 0.2352 0.5065 0.2500; 0.2353 0.5065 0.7500; 0.2647 0.7434 0.0000; 0.2647 0.7434 0.5000; 0.5147 0.0066 0.0000; 0.5147 0.0066 0.5000; 0.4853 0.2435 0.2500; 0.4853 0.2435 0.7500; 0.5147 0.5066 0.0000; 0.5147 0.5066 0.5000; 0.4853 0.7435 0.2500; 0.4853 0.7435 0.7500; 0.7353 0.0065 0.2500; 0.7352 0.0065 0.7500; 0.7647 0.2434 0.0000; 0.7647 0.2434 0.5000; 0.7352 0.5065 0.2500; 0.7353 0.5065 0.7500; 0.7647 0.7434 0.0000; 0.7647 0.7434 0.5000", "O": "0.1427 0.1385 0.1240; 0.1074 0.1385 0.3740; 0.1426 0.1385 0.6240; 0.1074 0.1385 0.8740; 0.0686 0.4053 0.1746; 0.1813 0.4053 0.4246; 0.0686 0.4053 0.6746; 0.1813 0.4053 0.9246; 0.1427 0.6385 0.1240; 0.1074 0.6385 0.3740; 0.1426 0.6385 0.6240; 0.1074 0.6385 0.8740; 0.0686 0.9053 0.1746; 0.1813 0.9053 0.4246; 0.0686 0.9053 0.6746; 0.1813 0.9053 0.9246; 0.3926 0.1116 0.1240; 0.3574 0.1115 0.3740; 0.3926 0.1116 0.6240; 0.3574 0.1115 0.8740; 0.3187 0.3447 0.1746; 0.4313 0.3447 0.4246; 0.3187 0.3447 0.6746; 0.4313 0.3447 0.9246; 0.3926 0.6116 0.1240; 0.3574 0.6115 0.3740; 0.3926 0.6115 0.6240; 0.3574 0.6115 0.8740; 0.3187 0.8447 0.1746; 0.4313 0.8447 0.4246; 0.3187 0.8447 0.6746; 0.4313 0.8447 0.9246; 0.6427 0.1385 0.1240; 0.6074 0.1385 0.3740; 0.6427 0.1385 0.6240; 0.6074 0.1385 0.8740; 0.5686 0.4053 0.1746; 0.6813 0.4053 0.4246; 0.5686 0.4053 0.6746; 0.6813 0.4053 0.9246; 0.6427 0.6385 0.1240; 0.6074 0.6385 0.3740; 0.6427 0.6385 0.6240; 0.6074 0.6385 0.8740; 0.5686 0.9053 0.1746; 0.6813 0.9053 0.4246; 0.5686 0.9053 0.6746; 0.6813 0.9053 0.9246; 0.8926 0.1115 0.1240; 0.8574 0.1115 0.3740; 0.8926 0.1115 0.6240; 0.8574 0.1115 0.8740; 0.8187 0.3447 0.1746; 0.9313 0.3447 0.4246; 0.8187 0.3447 0.6746; 0.9313 0.3447 0.9246; 0.8926 0.6116 0.1240; 0.8574 0.6115 0.3740; 0.8926 0.6116 0.6240; 0.8574 0.6115 0.8740; 0.8187 0.8447 0.1746; 0.9313 0.8447 0.4246; 0.8187 0.8447 0.6746; 0.9313 0.8447 0.9246"}}, "run_times": ["one phase's search with PET-MAD, and its r²SCAN+rVV10 relaxations in our DFT code, 5 runs (96 atoms): 53 to 155 s each on 4 vCPUs (AMD EPYC).", "tighter r²SCAN+rVV10 relaxations of the phases in our DFT code, 5 runs (96 atoms): 43 to 196 s each on 8 vCPUs (AMD EPYC, Intel Xeon).", "one phase's r²SCAN+rVV10 relaxations in our DFT code as a clamped film, with starts and steps from PET-MAD, 5 runs (96 atoms): 71 to 203 s each on 4 vCPUs (AMD EPYC).", "r²SCAN+rVV10 single points in our DFT code, with a search for lower electronic states and Bader charges (96 atoms): 455 s on 16 vCPUs (AMD EPYC).", "the phases, bands and saddle relaxed again in r²SCAN, in our DFT code, with steps from PET-MAD (96 atoms): 1,244 s on 8 vCPUs (AMD EPYC).", "tighter r²SCAN relaxations of the phases in our DFT code (96 atoms): 234 s on 8 vCPUs (Intel Xeon).", "r²SCAN single points in our DFT code, with a search for lower electronic states (96 atoms): 207 s on 16 vCPUs (AMD EPYC).", "the phases, bands and saddle relaxed again in PBEsol, in our DFT code, with steps from PET-MAD (96 atoms): 690 s on 8 vCPUs (AMD EPYC).", "tighter PBEsol relaxations of the phases in our DFT code (96 atoms): 296 s on 8 vCPUs (Intel Xeon).", "PBEsol single points in our DFT code, with a search for lower electronic states (96 atoms): 71 s on 16 vCPUs (AMD EPYC).", "the phases, bands and saddle relaxed again in LDA, in our DFT code, with steps from PET-MAD (96 atoms): 2,612 s on 8 vCPUs (AMD EPYC).", "tighter LDA relaxations of the phases in our DFT code (96 atoms): 205 s on 8 vCPUs (AMD EPYC).", "LDA single points in our DFT code, with a search for lower electronic states (96 atoms): 49 s on 16 vCPUs (AMD EPYC).", "HSE06 single points in our DFT code, with a search for lower electronic states (96 atoms): 65 s on one H200.", "single point with r²SCAN, then the RPA, in our DFT code, 5 runs (12 atoms): 14 to 24 s each on one H200.", "single point with r²SCAN, then the RPA, in our DFT code (12 atoms): 14 s on one H100.", "single point with r²SCAN, then GW, in our DFT code (12 atoms): 12 s on one H200.", "HSE06 single points in our DFT code, with a search for lower electronic states (96 atoms): 51 s on one H100."]}